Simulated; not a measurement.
{"case": "B in place of Ge or Si at the interface of PtSi(110) on Si₀.₅Ge₀.₅(111)", "method": "The results below are calculated by density functional theory, and not measured. Each follows the name of its functional. The learned potential PET-MAD relaxed 376 starting structures. From its lowest and displacements of the best, r²SCAN in our DFT code (PAW, 500 eV, Gaussian smearing of 0.1 eV) relaxed 34 to 0.02 eV/Å on a shifted 3×2 k-mesh, and gave the listed sites' values on 6×4. The slab has a dipole correction. Its two ends are held, at the distance that PET-MAD's relaxation or else the clean cell gave, unless r²SCAN's stress across it was over 0.3 GPa and so reset that. HSE06, also in our DFT code, ran on the whole cell at r²SCAN's structures. Its value is its difference from r²SCAN on 3×2, added to r²SCAN's. Taking that on 2×1 instead moves the energies and shifts that are given by up to 0.08 eV. For 1 of HSE06's sites our DFT code warned that a state with a gap or unpaired electrons might lie lower, which wasn't pursued. Band edges are the bulk crystal's in the same functional, placed in the cell by the potential at its atoms. For the lower density, only each region's lowest site, and any undistorted rival of a distorted one, were relaxed again by r²SCAN in a wider cell, with spin where they had it and values on 3×3. The meshes leave a change of under about 0.03 eV between the densities unresolved. A site has spin only where a moment is given. Nothing has spin–orbit coupling.", "check_against_measurements": "This method failed its check against measurements: r²SCAN missed 14 segregation and partition energies at silicides and germanides by 0.46 eV (root mean square), against 0.28 eV for guessing zero, though nearly all of those rest on one study each and about half weren't at equilibrium. Its shifts at the lowest site missed 22 measured changes in the effective barrier, mostly at unknown densities of dopant, by 0.26 eV, against 0.29 eV for guessing no change, and had the right sign for only 11 of the 15 that were 0.1 eV or more. No measurement tested the segregation energy from the semiconductor's interior, which site is lowest, the barriers themselves, or any value in HSE06 or at the lower density.", "numerical_checks": "In 24 cases at contacts, r²SCAN single points in VASP came within 0.08 eV of our DFT code's for one segregation energy each and any shift, and a finer k-mesh moved those by up to 0.04 eV. A longer search found no lower site for that energy but for a form of Se in Si that only a dense sheet can take. A slab thinner by a fifth moved four dopants' energies at one contact by up to 0.07 eV from the semiconductor's interior and 0.13 eV from the metal's.", "limits": "This is one ordered interface at 0 K, with one dopant atom in each cell. It has no steps, dislocations, vacancies, clusters or second phases, which can dominate a real sample, and nothing tests whether so much of the dopant would dissolve.", "interface": "Calculated figures here are r²SCAN's, unless another method is named. PtSi (MnP type, space group Pnma, with a = 5.61, b = 3.61 and c = 5.95 Å before straining) is laid with its (110) face on Si₀.₅Ge₀.₅(111), and its [0 0 1] direction along the semiconductor's [0 1 −1]. The semiconductor has r²SCAN's own lattice, and the contact is strained to fit it, by −1.0% along that direction and +1.8% across it. This orientation was picked because it fits a small cell, and needn't be the one in which a real film grows. The SiGe is an ordered stand-in for the random alloy, in which every atom has two Si and two Ge neighbours. The Si₀.₅Ge₀.₅ ends in a plane of 3 Ge and 3 Si. The next plane has 3 Si, and the one over it 2 Pt and 1 Si. At the interface, 3 Si lie off the contact's own sites, and are counted with it. The bonds from the semiconductor to the contact, up to 1.2 times the sum of the covalent radii, are 2 Ge–Si of 2.42 to 2.43 Å, 2 Si–Si of 2.32 to 2.33 Å, 1 Si–Pt of 2.40 Å and 1 Ge–Pt of 2.54 Å. The slab has 30 Å of the semiconductor under 16 Å of the contact. The contact's far face is held on the strained crystal's sites, and is bare. Hydrogen closes every bond of the semiconductor's far face. In r²SCAN the Fermi level lies in or close to the valence band, so carriers bend the bands, by 0.10 eV between a depth of 8 Å and where the barrier is read. The learned potential PET-MAD searched over where each crystal ends and how the two lie, with single atoms of Pt and Si added or removed, and r²SCAN relaxed 10 of its lowest structures. The lowest of those was taken. Short anneals with that potential then found no lower arrangement of the same atoms. The search may have missed a lower structure, and kept only abrupt ones, so any mixing or further reaction of the two crystals is left out. The structure wasn't compared with a measured one.", "definitions": "The segregation energy is that of the cell with B on the lowest site found at the interface, less that with it on the lowest found in one side's interior, both in place of Ge or Si. It is negative where the dopant prefers the interface, which reaches from about 4.7 Å under the boundary to 3.7 Å over it. The boundary is the height at which Si₀.₅Ge₀.₅, below, meets PtSi. The energies in sites count from that lowest site at the interface. Every cell is neutral and has one dopant, so in an interior too the dopants form a sheet. Its carriers can pass to the other side, 1 to 2 nm away, so that reference isn't a bulk crystal's at a set Fermi level. The shift is the doped cell's barrier for electrons less the clean cell's, from the electrostatic potential at the deep atoms of each side, so that it includes any band bending in the first 1 to 2 nm. The barrier for holes changes by as much the other way. A barrier lies between the Fermi level and a band edge of bulk Si₀.₅Ge₀.₅, and is negative where the Fermi level is in that band. B was also tried in place of Pt or as an interstitial, with DFT only where the potential put that near the lowest. Sites that replace different atoms are compared at the chemical potentials that the crystals Si, Ge and PtSi set.", "warnings": ["Some of these results are doubtful; see the notes after them."], "dopant_density_in_1e14_per_cm2": 1.25, "segregation_energy_eV": {"from the interior of Si₀.₅Ge₀.₅": {"r2SCAN": -0.54, "HSE06": -0.66}, "from the interior of PtSi": {"r2SCAN": -0.92, "HSE06": -1.02}}, "electron_barrier_shift_eV": {"r2SCAN": 0.0, "HSE06": 0.01}, "lowest_site_at_the_interface": {"relaxed_in": "r2SCAN", "place": "the first atomic layer of PtSi", "sort": "in place of Si", "height_over_the_boundary_A": 1.0, "neighbours": "4 Si at 2.01 to 2.09 Å", "replaces_atom": 143}, "partition_energy_eV": {"inside PtSi less inside Si₀.₅Ge₀.₅": {"r2SCAN": 0.38, "HSE06": 0.36}}, "barriers_eV": {"r2SCAN": {"clean": {"for electrons": 0.67, "for holes": -0.08}, "doped": {"for electrons": 0.67, "for holes": -0.08}}, "HSE06": {"clean": {"for electrons": 0.99, "for holes": -0.07}, "doped": {"for electrons": 1.0, "for holes": -0.08}}}, "at_a_lower_density_in_r2SCAN": {"dopant_density_in_1e14_per_cm2": 0.63, "segregation_energy_eV": {"from the interior of Si₀.₅Ge₀.₅": -0.51, "from the interior of PtSi": -0.94}, "electron_barrier_shift_eV": 0.0, "neighbours_at_the_interface": "4 Si at 2.01 to 2.09 Å"}, "sites": [{"relaxed_in": "r2SCAN", "place": "the interior of Si₀.₅Ge₀.₅", "sort": "in place of Ge", "height_over_the_boundary_A": -14.7, "neighbours": "2 Si at 2.09 Å and 2 Ge at 2.14 Å", "replaces_atom": 53, "counts_as_the_interface": false, "energy_eV": {"r2SCAN": 0.54}}, {"relaxed_in": "r2SCAN", "place": "the interior of Si₀.₅Ge₀.₅", "sort": "in place of Si", "height_over_the_boundary_A": -13.9, "neighbours": "2 Si at 2.08 to 2.09 Å and 2 Ge at 2.15 Å", "replaces_atom": 54, "counts_as_the_interface": false, "energy_eV": {"r2SCAN": 0.54, "HSE06": 0.66}}, {"relaxed_in": "r2SCAN", "place": "the sixth atomic layer of Si₀.₅Ge₀.₅", "sort": "in place of Ge", "height_over_the_boundary_A": -8.3, "neighbours": "2 Si at 2.08 to 2.09 Å and 2 Ge at 2.13 to 2.15 Å", "replaces_atom": 61, "counts_as_the_interface": false, "energy_eV": {"r2SCAN": 0.53}}, {"relaxed_in": "r2SCAN", "place": "the third atomic layer of Si₀.₅Ge₀.₅", "sort": "in place of Ge", "height_over_the_boundary_A": -4.5, "neighbours": "2 Si at 2.07 to 2.08 Å and 2 Ge at 2.09 to 2.14 Å", "replaces_atom": 112, "counts_as_the_interface": true, "energy_eV": {"r2SCAN": 0.37, "HSE06": 0.44}, "electron_barrier_shift_eV": {"r2SCAN": 0.0, "HSE06": 0.0}}, {"relaxed_in": "r2SCAN", "place": "the second atomic layer of Si₀.₅Ge₀.₅", "sort": "in place of Ge", "height_over_the_boundary_A": -2.1, "neighbours": "2 Ge at 2.07 to 2.16 Å and 2 Si at 2.08 Å", "replaces_atom": 117, "counts_as_the_interface": true, "energy_eV": {"r2SCAN": 0.5}, "electron_barrier_shift_eV": {"r2SCAN": 0.0}}, {"relaxed_in": "r2SCAN", "place": "the first atomic layer of Si₀.₅Ge₀.₅", "sort": "in place of Si", "height_over_the_boundary_A": -1.3, "neighbours": "2 Si at 2.03 to 2.06 Å and 2 Ge at 2.15 Å", "replaces_atom": 118, "counts_as_the_interface": true, "energy_eV": {"r2SCAN": 0.43}, "electron_barrier_shift_eV": {"r2SCAN": -0.01}}, {"relaxed_in": "r2SCAN", "place": "the first atomic layer of PtSi", "sort": "in place of Si", "height_over_the_boundary_A": 1.0, "neighbours": "4 Si at 2.01 to 2.09 Å", "replaces_atom": 143, "counts_as_the_interface": true, "energy_eV": {"r2SCAN": 0.0, "HSE06": 0.0}, "electron_barrier_shift_eV": {"r2SCAN": 0.0, "HSE06": 0.01}}, {"relaxed_in": "r2SCAN", "place": "the interior of PtSi", "sort": "in place of Si", "height_over_the_boundary_A": 8.0, "neighbours": "4 Pt at 2.17 to 2.40 Å", "replaces_atom": 188, "counts_as_the_interface": false, "energy_eV": {"r2SCAN": 0.92, "HSE06": 1.02}}, {"relaxed_in": "r2SCAN", "place": "the interior of PtSi", "sort": "in place of Si", "height_over_the_boundary_A": 9.4, "neighbours": "4 Pt at 2.18 to 2.37 Å", "replaces_atom": 166, "counts_as_the_interface": false, "energy_eV": {"r2SCAN": 0.93}}], "change_in_an_electrons_potential_energy": {"about": "In r²SCAN, with the dopant on that lowest site: the median over the other atoms in slices of 4 Å, against the deep atoms of Si₀.₅Ge₀.₅.", "height_over_the_boundary_A": [-30, -26, -22, -18, -14, -10, -6, -2, 2, 6, 10, 14, 16], "eV": [0.0, 0.0, 0.0, 0.0, 0.0, 0.01, 0.03, 0.08, 0.05, 0.01, 0.01, 0.0, 0.0]}, "structures": {"about": "Cartesian positions in Å, both relaxed in r²SCAN. The doped one has the lowest site at the interface, and began from PET-MAD's relaxed structure. Atoms count from 1.", "cell": [[0.0, 6.7959, 0.0], [-11.7709, 0.0, 0.0], [0.0, 0.0, 61.7475]], "boundary_z": 38.76, "held_atoms": [1, 2, 3, 4, 13, 14, 15, 16, 25, 26, 27, 28, 37, 38, 39, 40, 41, 42, 176, 177, 178, 179, 180, 181, 182, 206, 207, 208, 209, 210, 211, 212], "clean": ["Si -7.854 4.576 8.062", "Ge -5.893 3.409 8.769", "Ge -5.893 1.084 8.037", "Si -7.854 6.786 8.863", "Si -7.854 0.024 11.219", "Ge -5.892 5.671 11.993", "Ge -5.892 3.356 11.210", "Si -7.854 2.242 12.037", "Si -7.854 2.278 14.404", "Ge -5.892 1.140 15.196", "Ge -5.892 5.618 14.432", "Si -7.854 4.494 15.240", "Si -3.931 4.576 8.062", "Ge -1.969 3.409 8.769", "Ge -1.969 1.083 8.037", "Si -3.931 6.786 8.863", "Si -3.931 0.023 11.219", "Ge -1.969 5.671 11.993", "Ge -1.969 3.355 11.210", "Si -3.930 2.242 12.037", "Si -3.930 2.278 14.404", "Ge -1.968 1.140 15.195", "Ge -1.968 5.618 14.432", "Si -3.930 4.493 15.240", "Si -0.007 4.576 8.062", "Ge -9.816 3.409 8.769", "Ge -9.816 1.084 8.037", "Si -0.007 6.786 8.863", "Si -0.007 0.023 11.219", "Ge -9.816 5.671 11.993", "Ge -9.816 3.356 11.210", "Si -0.007 2.242 12.037", "Si -0.007 2.278 14.404", "Ge -9.816 1.140 15.196", "Ge -9.816 5.619 14.432", "Si -0.007 4.494 15.240", "H -7.854 4.641 6.569", "H -5.893 1.019 6.500", "H -3.931 4.641 6.569", "H -1.969 1.018 6.500", "H -0.007 4.641 6.569", "H -9.816 1.019 6.500", "Si -7.854 4.532 17.609", "Ge -5.892 3.398 18.405", "Ge -5.892 1.085 17.635", "Si -7.854 6.752 18.439", "Si -7.854 -0.005 20.809", "Ge -5.891 5.659 21.606", "Ge -5.892 3.343 20.844", "Si -7.854 2.213 21.645", "Si -7.854 2.254 24.016", "Ge -5.893 1.121 24.814", "Ge -5.891 5.604 24.044", "Si -7.854 4.477 24.842", "Si -7.853 4.523 27.211", "Ge -5.899 3.386 28.009", "Ge -5.894 1.068 27.252", "Si -7.849 6.736 28.068", "Si -7.845 -0.014 30.446", "Ge -5.898 5.631 31.263", "Ge -5.906 3.335 30.444", "Si -7.850 2.208 31.285", "Si -3.930 4.532 17.609", "Ge -1.968 3.398 18.405", "Ge -1.968 1.084 17.634", "Si -3.930 6.751 18.438", "Si -3.929 -0.006 20.808", "Ge -1.968 5.657 21.607", "Ge -1.968 3.342 20.843", "Si -3.930 2.211 21.644", "Si -3.929 2.250 24.014", "Ge -1.968 1.116 24.816", "Ge -1.967 5.600 24.045", "Si -3.930 4.470 24.843", "Si -3.931 4.507 27.212", "Ge -1.967 3.374 28.006", "Ge -1.969 1.056 27.255", "Si -3.938 6.723 28.051", "Si -3.944 6.757 30.421", "Ge -1.980 5.621 31.206", "Ge -1.966 3.311 30.440", "Si -3.949 2.193 31.212", "Si -0.006 4.532 17.608", "Ge -9.816 3.399 18.405", "Ge -9.816 1.085 17.635", "Si -0.007 6.751 18.438", "Si -0.007 -0.006 20.808", "Ge -9.816 5.660 21.607", "Ge -9.816 3.343 20.844", "Si -0.006 2.211 21.646", "Si -0.006 2.249 24.017", "Ge -9.814 1.121 24.821", "Ge -9.816 5.605 24.045", "Si -0.004 4.470 24.844", "Si -0.003 4.507 27.214", "Ge -9.806 3.387 28.016", "Ge -9.813 1.067 27.263", "Si -0.004 6.722 28.055", "Si -0.003 6.757 30.427", "Ge -9.801 5.650 31.246", "Ge -9.798 3.339 30.454", "Si -11.755 2.190 31.221", "Si -7.850 2.257 33.671", "Ge -5.890 1.097 34.445", "Ge -5.905 5.563 33.723", "Si -7.873 4.464 34.576", "Si -7.914 4.539 36.992", "Ge -5.956 3.350 37.745", "Ge -5.921 1.030 36.895", "Si -7.843 6.758 37.891", "Si -3.959 2.225 33.565", "Ge -1.970 1.114 34.252", "Ge -1.990 5.553 33.642", "Si -3.939 4.395 34.492", "Si -3.932 4.398 36.889", "Ge -1.902 3.322 37.628", "Ge -1.961 1.072 36.637", "Si -3.877 6.669 37.469", "Si -11.741 2.234 33.576", "Ge -9.799 1.128 34.488", "Ge -9.799 5.607 33.693", "Si -0.001 4.449 34.399", "Si -0.008 4.486 36.742", "Ge -9.905 3.436 37.810", "Ge -9.781 1.110 36.959", "Si -0.038 6.722 37.483", "Pt -7.755 0.448 40.244", "Pt -10.556 3.574 40.267", "Si -6.250 2.445 39.964", "Si -9.883 1.358 40.743", "Si -0.754 0.326 39.660", "Pt -11.280 6.346 41.619", "Pt -8.204 2.859 41.761", "Pt -7.699 5.222 43.199", "Pt -10.613 1.952 43.205", "Si -7.028 1.000 42.718", "Si -9.966 6.095 43.669", "Si -0.170 3.830 42.171", "Si -9.011 5.330 40.990", "Si -8.962 3.426 44.146", "Si -1.027 2.683 39.804", "Si -4.226 1.508 40.842", "Si -3.055 6.623 39.643", "Pt -5.420 6.186 41.921", "Pt -2.454 2.870 41.784", "Pt -1.792 5.309 43.193", "Pt -4.739 1.972 43.246", "Si -1.153 0.999 42.650", "Si -4.054 6.104 43.799", "Si -5.930 3.814 42.037", "Si -3.398 5.009 41.252", "Si -3.075 3.454 44.205", "Pt -11.274 4.296 44.752", "Pt -8.361 0.800 44.724", "Pt -7.684 3.235 46.229", "Pt -10.638 6.717 46.215", "Si -7.031 5.805 45.659", "Si -9.972 4.111 46.779", "Si -0.159 1.723 45.207", "Pt -11.282 2.304 47.784", "Pt -8.352 5.669 47.686", "Pt -7.688 1.251 49.242", "Pt -10.631 4.773 49.236", "Si -7.029 3.868 48.692", "Si -9.972 2.131 49.801", "Si -0.178 6.551 48.251", "Si -9.008 1.433 47.203", "Pt -11.297 0.341 50.817", "Pt -8.349 3.678 50.706", "Pt -7.732 6.082 52.184", "Pt -10.649 2.753 52.195", "Si -7.046 1.884 51.743", "Si -10.035 0.145 52.968", "Si -0.156 4.613 51.324", "Si -9.042 6.282 50.208", "Pt -11.305 5.133 53.736", "Pt -8.362 1.652 53.694", "Pt -7.699 4.046 55.206", "Pt -10.642 0.730 55.248", "Si -7.050 6.643 54.684", "Si -0.183 2.535 54.258", "Si -9.011 4.249 53.172", "Pt -5.366 4.285 44.810", "Pt -2.452 0.822 44.763", "Pt -1.763 3.233 46.230", "Pt -4.768 6.756 46.216", "Si -1.122 5.810 45.688", "Si -4.068 4.094 46.810", "Si -6.085 1.747 45.236", "Pt -5.401 2.305 47.809", "Pt -2.479 5.678 47.696", "Pt -1.798 1.253 49.238", "Pt -4.749 4.767 49.237", "Si -1.133 3.873 48.690", "Si -4.081 2.125 49.811", "Si -6.065 6.549 48.261", "Si -3.110 1.440 47.202", "Pt -5.411 0.345 50.816", "Pt -2.456 3.672 50.703", "Pt -1.849 6.078 52.180", "Pt -4.766 2.759 52.197", "Si -1.157 1.880 51.747", "Si -4.148 0.144 52.966", "Si -6.045 4.616 51.324", "Si -3.156 6.281 50.203", "Pt -5.419 5.133 53.736", "Pt -2.477 1.652 53.694", "Pt -1.814 4.046 55.206", "Pt -4.756 0.730 55.248", "Si -1.165 6.643 54.684", "Si -6.068 2.535 54.258", "Si -3.125 4.249 53.172"], "doped": ["Si -7.854 4.576 8.215", "Ge -5.893 3.409 8.922", "Ge -5.892 1.084 8.190", "Si -7.854 6.786 9.016", "Si -7.851 0.019 11.372", "Ge -5.889 5.665 12.145", "Ge -5.889 3.351 11.363", "Si -7.851 2.237 12.189", "Si -7.848 2.269 14.556", "Ge -5.886 1.130 15.347", "Ge -5.886 5.609 14.584", "Si -7.848 4.484 15.391", "Si -3.931 4.576 8.215", "Ge -1.969 3.409 8.922", "Ge -1.969 1.083 8.190", "Si -3.931 6.786 9.016", "Si -3.928 0.019 11.372", "Ge -1.966 5.665 12.145", "Ge -1.966 3.351 11.362", "Si -3.927 2.237 12.189", "Si -3.925 2.269 14.555", "Ge -1.963 1.130 15.346", "Ge -1.963 5.609 14.583", "Si -3.924 4.484 15.390", "Si -0.007 4.576 8.215", "Ge -9.816 3.409 8.922", "Ge -9.816 1.084 8.191", "Si -0.007 6.786 9.016", "Si -0.004 0.019 11.372", "Ge -9.813 5.666 12.145", "Ge -9.813 3.351 11.363", "Si -0.003 2.237 12.189", "Si -0.001 2.269 14.555", "Ge -9.810 1.130 15.347", "Ge -9.810 5.610 14.583", "Si -0.001 4.484 15.390", "H -7.854 4.641 6.722", "H -5.893 1.019 6.653", "H -3.931 4.641 6.722", "H -1.969 1.018 6.653", "H -0.007 4.641 6.722", "H -9.816 1.019 6.653", "Si -7.846 4.519 17.759", "Ge -5.883 3.385 18.554", "Ge -5.883 1.071 17.786", "Si -7.845 6.738 18.588", "Si -7.843 -0.023 20.958", "Ge -5.880 5.640 21.755", "Ge -5.881 3.325 20.992", "Si -7.843 2.195 21.793", "Si -7.841 2.233 24.163", "Ge -5.879 1.099 24.959", "Ge -5.877 5.582 24.192", "Si -7.839 4.454 24.990", "Si -7.837 4.495 27.359", "Ge -5.883 3.359 28.158", "Ge -5.877 1.043 27.396", "Si -7.831 6.710 28.210", "Si -7.823 -0.044 30.587", "Ge -5.877 5.602 31.403", "Ge -5.887 3.304 30.595", "Si -7.825 2.170 31.446", "Si -3.922 4.518 17.759", "Ge -1.959 3.384 18.554", "Ge -1.960 1.071 17.785", "Si -3.921 6.737 18.588", "Si -3.918 -0.024 20.957", "Ge -1.956 5.638 21.756", "Ge -1.956 3.324 20.992", "Si -3.918 2.194 21.792", "Si -3.916 2.229 24.161", "Ge -1.955 1.093 24.960", "Ge -1.953 5.577 24.194", "Si -3.917 4.448 24.992", "Si -3.916 4.483 27.362", "Ge -1.951 3.345 28.151", "Ge -1.953 1.030 27.398", "Si -3.921 6.700 28.197", "Si -3.926 6.735 30.568", "Ge -1.963 5.591 31.339", "Ge -1.948 3.280 30.583", "Si -3.930 2.170 31.370", "Si 0.002 4.519 17.758", "Ge -9.807 3.385 18.554", "Ge -9.807 1.071 17.786", "Si 0.002 6.737 18.588", "Si 0.004 -0.024 20.957", "Ge -9.804 5.641 21.755", "Ge -9.805 3.326 20.992", "Si 0.006 2.193 21.793", "Si 0.008 2.227 24.164", "Ge -9.799 1.098 24.966", "Ge -9.802 5.582 24.193", "Si 0.011 4.446 24.993", "Si 0.015 4.479 27.362", "Ge -9.787 3.357 28.167", "Ge -9.795 1.040 27.407", "Si 0.013 6.695 28.196", "Si 0.016 6.727 30.565", "Ge -9.781 5.618 31.377", "Ge -9.775 3.302 30.607", "Si -11.738 2.156 31.364", "Si -7.816 2.206 33.840", "Ge -5.842 1.051 34.622", "Ge -5.877 5.534 33.859", "Si -7.847 4.427 34.700", "Si -7.877 4.497 37.106", "Ge -5.916 3.307 37.838", "Ge -5.802 0.950 37.079", "Si -7.800 6.721 37.982", "Si -3.936 2.209 33.729", "Ge -1.955 1.074 34.396", "Ge -1.973 5.523 33.769", "Si -3.915 4.390 34.658", "Si -3.901 4.422 37.062", "Ge -1.889 3.283 37.699", "Ge -1.965 1.017 36.775", "Si -3.755 6.635 37.872", "Si -11.726 2.195 33.719", "Ge -9.787 1.083 34.631", "Ge -9.775 5.570 33.820", "Si 0.019 4.418 34.515", "Si 0.004 4.462 36.851", "Ge -9.883 3.395 37.880", "Ge -9.782 1.046 37.103", "Si -0.056 6.672 37.655", "Pt -7.741 0.430 40.325", "Pt -10.547 3.531 40.317", "Si -6.143 2.371 40.033", "Si -9.883 1.324 40.782", "Si -1.004 0.265 39.774", "Pt -11.322 6.343 41.659", "Pt -8.199 2.848 41.807", "Pt -7.707 5.240 43.187", "Pt -10.621 1.981 43.199", "Si -7.000 1.009 42.747", "Si -9.969 6.110 43.685", "Si -0.195 3.860 42.182", "Si -9.042 5.323 41.021", "Si -8.956 3.442 44.151", "Si -1.025 2.647 39.849", "Si -4.057 1.362 40.794", "B -3.035 6.644 39.783", "Pt -5.397 6.177 41.934", "Pt -2.475 2.954 41.775", "Pt -1.799 5.328 43.226", "Pt -4.728 1.979 43.225", "Si -1.160 1.061 42.649", "Si -4.049 6.096 43.807", "Si -5.910 3.815 42.019", "Si -3.332 5.181 41.131", "Si -3.085 3.470 44.197", "Pt -11.271 4.306 44.767", "Pt -8.357 0.802 44.736", "Pt -7.686 3.236 46.233", "Pt -10.638 6.726 46.218", "Si -7.032 5.804 45.661", "Si -9.970 4.114 46.787", "Si -0.154 1.739 45.211", "Pt -11.285 2.309 47.788", "Pt -8.352 5.673 47.694", "Pt -7.686 1.253 49.244", "Pt -10.631 4.774 49.237", "Si -7.029 3.871 48.695", "Si -9.973 2.132 49.804", "Si -0.180 6.554 48.255", "Si -9.008 1.437 47.206", "Pt -11.296 0.342 50.820", "Pt -8.349 3.678 50.709", "Pt -7.733 6.083 52.183", "Pt -10.652 2.756 52.196", "Si -7.045 1.883 51.744", "Si -10.034 0.144 52.971", "Si -0.158 4.615 51.324", "Si -9.042 6.283 50.207", "Pt -11.305 5.133 53.736", "Pt -8.362 1.652 53.694", "Pt -7.699 4.046 55.206", "Pt -10.642 0.730 55.248", "Si -7.050 6.643 54.684", "Si -0.183 2.535 54.258", "Si -9.011 4.249 53.172", "Pt -5.375 4.278 44.816", "Pt -2.447 0.842 44.753", "Pt -1.770 3.240 46.228", "Pt -4.767 6.766 46.201", "Si -1.124 5.825 45.690", "Si -4.069 4.100 46.811", "Si -6.073 1.762 45.224", "Pt -5.402 2.306 47.814", "Pt -2.481 5.687 47.694", "Pt -1.798 1.258 49.240", "Pt -4.752 4.775 49.234", "Si -1.136 3.878 48.688", "Si -4.082 2.126 49.812", "Si -6.063 6.557 48.251", "Si -3.113 1.446 47.201", "Pt -5.409 0.343 50.821", "Pt -2.459 3.675 50.703", "Pt -1.849 6.079 52.181", "Pt -4.767 2.761 52.196", "Si -1.159 1.881 51.746", "Si -4.146 0.143 52.968", "Si -6.047 4.616 51.321", "Si -3.154 6.284 50.203", "Pt -5.419 5.133 53.736", "Pt -2.477 1.652 53.694", "Pt -1.814 4.046 55.206", "Pt -4.756 0.730 55.248", "Si -1.165 6.643 54.684", "Si -6.068 2.535 54.258", "Si -3.125 4.249 53.172"]}, "notes_on_the_results": {"warnings": ["In r²SCAN the Fermi level of the clean and doped cells lies at or past a band edge of Si₀.₅Ge₀.₅. Carriers then limit the shift, which depends on the method's gap and the slab's thickness.", "In HSE06 the Fermi level of the clean and doped cells lies at or past a band edge of Si₀.₅Ge₀.₅. Carriers then limit the shift, which depends on the method's gap and the slab's thickness."]}, "run_times": ["r²SCAN relaxation in our DFT code, 35 runs (212 to 213 atoms): 477 to 1,075 s each on 16 vCPUs (AMD EPYC).", "search of the dopant's sites with the learned potential PET-MAD (212 atoms): 1,099 s on 16 vCPUs (AMD EPYC).", "r²SCAN single point in our DFT code, 16 runs (2 to 212 atoms): 5 to 640 s each on 16 vCPUs (AMD EPYC).", "r²SCAN single point in our DFT code, 11 runs (212 atoms): 332 to 506 s each on 32 vCPUs (AMD EPYC).", "run in our DFT code that needed a larger machine (212 atoms): 704 s on 16 vCPUs (AMD EPYC).", "HSE06 single point in our DFT code, 5 runs (212 atoms): 351 to 753 s each on 60 vCPUs (AMD EPYC, Intel Xeon).", "HSE06 single point in our DFT code, 5 runs (212 atoms): 141 to 265 s each on 32 vCPUs (AMD EPYC).", "HSE06 single point in our DFT code, 2 runs (2 atoms): 6 to 7 s each on 16 vCPUs (AMD EPYC).", "r²SCAN relaxation in our DFT code, 4 runs (424 atoms): 527 to 714 s each on 32 vCPUs (AMD EPYC).", "r²SCAN single point in our DFT code, 4 runs (424 atoms): 284 to 974 s each on 60 vCPUs (AMD EPYC, Intel Xeon).", "r²SCAN band edges of a bulk crystal in our DFT code, 2 runs (4 atoms): 8 to 9 s each on 16 vCPUs (AMD EPYC).", "HSE06 band edges of a bulk crystal in our DFT code (4 atoms): 20 s on 16 vCPUs (AMD EPYC)."]}